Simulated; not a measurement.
{"formula": "Hf2Ni6Al", "space_group": "P-3m1", "property": "plasma frequency and Fermi velocity", "method": {"name": "r²SCAN", "program": "The DFT code and BoltzTraP2 26.3.1", "known_error": "In our tests on 28 metals, its plasma frequencies missed the measured ones by 13% in the median and were mostly too high, most of all in the magnets Fe and FeSn, at 1.7 and 2.6 times the measured."}, "notes": ["BoltzTraP2 interpolated the bands from 4218 irreducible k-points. The sums over the Fermi surface are at 300 K, without spin–orbit coupling. The plasma frequency is Drude's, unscreened. All electrons are taken to have one mean free path λ, which isn't calculated. Correlations that make electrons heavier are left out."], "structure": {"cell": {"a": 5.023, "c": 5.386}, "sites": [["Hf", "2d", "1/3", "2/3", 0.1596], ["Ni", "6i", 0.1754, 0.8246, 0.6724], ["Al", "1a", 0, 0, 0]], "relaxed_in": "r²SCAN", "starting_structure": "a calculated one from the Alexandria database"}, "values": {"plasma_frequency_eV": 3.44, "rms_fermi_velocity_1e5_m_per_s": 3.66, "resistivity_times_mean_free_path_1e-16_ohm_m2": 17.0, "lowest_plasma_frequency_eV": 3.22, "highest_plasma_frequency_eV": 3.85, "resistivity_times_mean_free_path_along_best_axis_1e-16_ohm_m2": 14.9, "resistivity_times_mean_free_path_along_worst_axis_1e-16_ohm_m2": 18.3}, "ground_state": {"method": "r²SCAN", "program": "dft", "energy_above_hull_meV_per_atom": 94, "magnetic_order": "none"}, "notes_on_the_results": {"notes": ["The plasma frequency is 3.22 eV in the ab plane and 3.85 along c, with a root mean square of 3.44. On their own k-mesh, these sums have 0.44 states per eV and atom at the Fermi level.", "The resistivity times λ is 18.3 × 10⁻¹⁶ Ω m² in the ab plane and 14.9 along c, with a harmonic mean of 17.0."]}, "run_times": {"this_property": ["r²SCAN single point with band energies (9 atoms, 486 k-points, bands at 88 k-points): 11 s on 4 vCPUs (AMD EPYC).", "r²SCAN single point with band energies, 12 runs (9 atoms, 486 k-points): from 11 s (bands at 320 k-points) to 37 s (bands at 1,055 k-points) on 16 vCPUs (Intel Xeon), summing to 4.2 min.", "BoltzTraP2, band interpolation and Boltzmann transport, 4 runs (9 atoms, 7 bands): from 5 s (88 irreducible k-points) to 18 s (1,286 irreducible k-points) on 4 vCPUs (Intel Xeon), summing to 33 s.", "BoltzTraP2, band interpolation and Boltzmann transport (9 atoms, 7 bands, 4,218 irreducible k-points): 71 s on 32 vCPUs (Intel Xeon).", "Together these used 1.8 vCPU-hours."]}}